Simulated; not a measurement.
{"formula": "PdPS", "space_group": "Pbcn", "property": "surface energy and band edges", "of": {"face": "(1 0 0)", "termination": "S, with Pd at 0.53 Å beneath it as cut"}, "method": {"name": "r²SCAN+rVV10 on a slab, with HSE06 for the band edges that are marked so", "program": "dft", "known_error": "In our tests on ten faces, ionisation energies were on average 0.4 eV off in HSE06 and 0.8 in r²SCAN, and up to 1.1 and 1.7 too low (MgO), and seven faces' affinities 0.3 and 0.4 eV off on average, and up to 0.9 and 1.2; the surface energy is untested."}, "notes": ["Layers, chains or molecules can stay where the learned potential left them, with forces under the limit, so the outer atoms' moves are unsure.", "The cut breaks only long contacts, 12.3 Pd–S (3.27 Å) per nm², for the two new faces together.", "The slab is bare and stoichiometric. A learned potential (PET-OMat) chose its cut and starting positions, from which r²SCAN+rVV10 relaxed it, with its middle held. A reconstruction may have been missed."], "caution": "Some of these results are doubtful; see the notes after them.", "values": {"surface_energy_J_per_m2": 0.24, "ionisation_energy_eV": 5.78, "electron_affinity_eV": 4.75, "ionisation_energy_hse06_eV": 6.22, "electron_affinity_hse06_eV": 4.41, "gap_at_face_eV": 1.03, "tensile_surface_stress_averaged_over_directions_N_per_m": 0.2, "outer_atoms_move_out_from_slab_middle_A": {"S": -0.01}}, "structure": {"cell": {"a": 13.397, "b": 5.686, "c": 5.705}, "sites": [["Pd", "8d", 0.1128, 0.2468, 0.1588], ["P", "8d", 0.0815, 0.1305, 0.7811], ["S", "8d", 0.1525, 0.364, 0.5455]], "relaxed_in": "r²SCAN+rVV10", "starting_structure": "a calculated one from the Materials Project", "slab": {"atoms": 48, "thickness_A": 26.8, "surface_cell": {"a": 5.69, "b": 5.7, "gamma": 90.0}}}, "ground_state": {"method": "r²SCAN+rVV10", "program": "dft", "energy_above_hull_meV_per_atom": 0, "magnetic_order": "none"}, "notes_on_the_results": {"notes": ["The final run, on a finer mesh than the relaxation's, leaves forces of up to 0.08 eV/Å, so the moves are rough.", "The remaining notes are on the crystal's structure and ground state.", "Learned potentials relaxed some other structures of this formula and put them higher, and DFT didn't calculate them, so one may still be lower.", "At its size, the gap in r²SCAN+rVV10 is typically 20 to 40% too narrow, by our tests, and can be under half the real one."]}, "run_times": {"this_property": ["The learned potential PET-OMat, first guess at the structure, which DFT may not use (24 atoms): 13 s on 4 vCPUs (Intel Xeon).", "The learned potential PET-OMat, screening and relaxations of candidate slabs (at most 128 atoms, 13 faces): 4.9 min on 16 vCPUs (Intel Xeon).", "r²SCAN+rVV10 relaxation in a fixed cell (24 atoms, 9 k-points, cell with vacuum, 5 steps): 82 s on 4 vCPUs (Intel Xeon Platinum 8259CL).", "r²SCAN+rVV10 single point, 2 runs (24 atoms): 13 s (32 k-points) and 34 s (16 k-points, cell with vacuum) on 4 vCPUs.", "r²SCAN+rVV10 relaxation in a fixed cell (48 atoms, 9 k-points, cell with vacuum, 2 steps): 23 s on 16 vCPUs (AMD EPYC).", "r²SCAN+rVV10 single point (48 atoms, 16 k-points, cell with vacuum): 19 s on 16 vCPUs (AMD EPYC).", "r²SCAN+rVV10 single point (24 atoms, 9 k-points, cell with vacuum): 11 s on 4 vCPUs (AMD EPYC).", "r²SCAN+rVV10 single point with band energies (48 atoms, 16 k-points, bands at 28 k-points, cell with vacuum): 52 s on 16 vCPUs (AMD EPYC).", "r²SCAN+rVV10 single point with band energies, 2 runs (24 atoms, bands at 1 k-point): 14 s (36 k-points) and 14 s (18 k-points) on 4 vCPUs (AMD EPYC).", "HSE06 single point with band energies (24 atoms, 36 k-points, bands at 3 k-points): 39 s on 32 vCPUs (AMD EPYC).", "HSE06 single point (24 atoms, 9 k-points, cell with vacuum): 21 s on 16 vCPUs (AMD EPYC).", "Together these used 2.4 vCPU-hours."]}}